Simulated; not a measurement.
{"formula": "Ba2Pd3Ag", "space_group": "R-3m", "property": "relaxed structure and formation energy", "method": {"name": "r²SCAN", "program": "dft", "known_error": "On alloys and other crystals with few anions or none in our tests, it missed measured formation enthalpies by 0.05 eV per atom and volumes by 1.5% on average. Its competing phases and elements may have used any of our builds. Put on one zero, their energies agreed within 0.13 meV per atom in nine of ten, but about one magnetic run in fifty ended in another state."}, "notes": ["A learned potential took the relaxation's first steps, and DFT finished it. No distortion of lower symmetry was looked for, except any that an order of spins or orbitals brings, so the crystal may be unstable against one.", "The hull is built from a list of measured and predicted phases of these elements, in the same method. Most of those were relaxed by a learned potential and then loosely by DFT, which in a few left the potential's cell as it was.", "In our tests the cohesive energies of 22 transition metals missed by 0.4 eV per atom on average, and a compound carries its elements' errors in proportion.", "The states at the Fermi level are averaged over about 0.1 eV.", "The formation energy is relative to bcc Ba, fcc Pd (ferromagnetic in r²SCAN, unlike the real metal; the moments lower that metal by about 10 meV per Pd atom) and fcc Ag.", "Our list of phases has no other structure of this formula, so none was compared."], "structure": {"cell": {"a": 5.832, "c": 13.685}, "sites": [["Ba", "6c", 0, 0, 0.3743], ["Pd", "9d", 0.5, 0, 0.5], ["Ag", "3a", 0, 0, 0]], "relaxed_in": "r²SCAN", "before_relaxation": {"source": "a calculated one from the Alexandria database", "space_group": "R-3m", "cell": {"a": 5.895, "c": 13.923}, "sites": [["Ba", "6c", 0, 0, 0.3748], ["Pd", "9d", 0.5, 0, 0.5], ["Ag", "3a", 0, 0, 0]]}}, "values": {"formation_energy_eV_per_atom": -0.52, "energy_above_hull_meV_per_atom": 39, "cohesive_energy_eV_per_atom": 3.73, "band_gap_eV": 0.0, "states_at_fermi_level_per_eV_per_atom": 0.57, "unenhanced_sommerfeld_coefficient_mJ_per_K2_per_mol_of_atoms": 1.35, "density_g_per_cm3": 8.67, "volume_Å3_per_atom": 22.4, "magnetic_order": "none", "dimensions_of_bonding": 3, "is_polar": false, "nearest_neighbours_Å": {"Pd–Ag": 2.83, "Ba–Pd": 3.3}, "neighbours": {"Ba": "9 Pd (3 at 3.30 and 6 at 3.39 Å), 3 Ag at 3.41 Å and 4 Ba (1 at 3.44 and 3 at 3.55 Å)", "Pd": "2 Ag at 2.83 Å, 4 Pd at 2.92 Å and 6 Ba (2 at 3.30 and 4 at 3.39 Å) [icosahedron]", "Ag": "6 Pd at 2.83 Å and 6 Ba at 3.41 Å [icosahedron]"}, "lowest_mixture_of_other_formulas": [{"formula": "BaPd2", "space_group": "Fd-3m", "share_of_atoms": 0.75, "formation_energy_eV_per_atom": -0.648, "structure_is_from": "the Materials Project"}, {"formula": "BaAg2", "space_group": "P6/mmm", "share_of_atoms": 0.25, "formation_energy_eV_per_atom": -0.291, "structure_is_from": "the Materials Project"}], "energy_above_that_mixture_meV_per_atom": 39}, "notes_on_the_results": {"notes": ["The BaAg₂ in the mixture lies 7 meV per atom below a measured form, which is in space group Imma (COD 2009180).", "No lower state came from starting with parallel or opposed spins."]}, "run_times": {"relaxation_and_ground_state": ["The learned potential PET-MAD, first guess at the structure, which DFT may not use (6 atoms): 14 s on 4 vCPUs (AMD EPYC).", "r²SCAN single point, 9 runs: from 7 s (6 atoms, 6×6×6 k-mesh, light settings) to 17 s (12 atoms, 108 k-points, spin-polarised, light settings) on 4 vCPUs, summing to 1.7 min.", "r²SCAN single point, 2 runs (12 atoms, 108 k-points, spin-polarised, light settings): 9 s each on 16 vCPUs (AMD EPYC).", "r²SCAN relaxation (6 atoms, 7×7×7 k-mesh, 4 steps): 14 s on 4 vCPUs (AMD EPYC).", "r²SCAN single point with band energies (6 atoms, 7×7×7 k-mesh, bands at 189 k-points): 22 s on 4 vCPUs (AMD EPYC).", "Together these used 15 vCPU-minutes."]}}